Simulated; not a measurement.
{"material": "AuGa₂ on AlN(000-1)", "family": "contacts to nitride semiconductors", "design": {"semiconductor": "AlN", "face": "(000-1)", "contact": "AuGa2"}, "name": "AuGa₂ on AlN(000-1)", "semiconductor": "AlN", "semiconductor_face": "(000-1)", "contact": "AuGa2", "contact_structure": "fluorite type", "contact_space_group": "Fm-3m", "spin": "none, so any magnetic order is left out", "terminating_element": null, "segregated_element": null, "method": "Periodic cells of alternating semiconductor and contact, each with two interfaces and its own orientation of the contact, which takes the strain. The learned potential PET-MAD chose each cell's endings and arrangement. Our DFT code then relaxed all but the semiconductor's middle in r²SCAN (PAW, 480 eV). A barrier joins r²SCAN's Fermi level to the bulk's HSE06 band edges through the electrostatic potential in that middle, with spin–orbit coupling in the valence edge. It is the named face's, and the interface energy is the mean of that face's and the opposite one's. The interface energy is against the bulk semiconductor and the strained contact, whose strain energy is the learned potential's, at the chemical potentials given, which are in the middle of any range that is left free, and against the pure element for any added atoms. That with no reservoir has each cell at the potentials that favour it least, of those that the two crystals allow. A relaxation has settled once its forces are under 0.12 eV/Å and the next step promises under 0.03 eV, or once they are under 0.35 eV/Å and two steps have gained under 0.03 eV.", "check_against_measurements": {"summary": "This method failed its comparison with measurements on such contacts. Against published electron barriers of 13 contacts on GaN and AlN, it was 1.16 eV off (root mean square), though studies of n-type and p-type layers differ by more than that among themselves. Within one study, the difference between two contacts was 1.00 eV off, which is worse than the 0.42 eV of predicting none. AlGaN₂, BN, most compounds and interface energies are unchecked. That comparison came before the search was made to favour stoichiometric faces, and a rerun of most of its cases was still worse than predicting none. The calculated gaps of GaN and AlN are 3.15 and 5.61 eV, against a measured 3.43 (Liu et al., MRS Proceedings) and 6.02 (Physical Review B 82, 075208, 2010). So these values are this method's, and aren't known to be a real contact's.", "properties": {}}, "notes": ["with one cell, the barrier is that of the arrangement found, and another search could give a different one", "on this polar face the barrier is rough, as the potential's slope in the semiconductor's middle is followed in a straight line to the face", "every interface is clean and at 0 K; the search lets the outer 3 to 4 Å of each crystal mix, which for a reactive metal can take up most or all of the contact, as that may be only 11 Å thick", "the search is short and can miss the lowest arrangement, and the barriers have no image lowering or band bending", "the k-mesh is shifted to leave out the zone's centre, so states at a band's very edge aren't sampled; a negative barrier means that the Fermi level lies in the band, and its size is rough", "VASP supplied the band edges' small steps from the k-mesh to the true extrema, and the spin–orbit shift", "in choosing the cells, any more or less N than a stoichiometric face has was priced at whichever end of the semiconductor's range of chemical potentials favours it least", "the search could add or remove outer atoms, so the element that meets the contact needn't be the one that usually ends this face"], "electron_barrier_eV": 2.6, "hole_barrier_eV": 3.01, "hse06_band_gap_eV": 5.61, "interface_energy_J_per_m2": 1.67, "interface_energy_with_no_reservoir_J_per_m2": 1.78, "values_are": "means over the cells", "cells_without_a_result": 0, "barrier_standard_error_eV": 0.27, "barrier_standard_error_is": "from the 0.27 eV by which such a contact's cells usually scatter", "chemical_potentials_against_the_elements_eV": {"Al": -1.63, "N": -1.63, "Au": -0.34, "Ga": -0.17}, "cells": [{"contact_face": "(111)", "contact_strains_percent": [-4.7, -4.7], "area_angstrom2": 58.5, "formula": "Al63Au18Ga31N63", "electron_barrier_eV": 2.6, "hole_barrier_eV": 3.01, "interface_energy_J_per_m2": 1.67, "rough_electron_barrier_at_the_opposite_face_eV": 2.51, "k_mesh": [4, 4, 1], "largest_force_eV_per_angstrom": 0.065, "relaxation_settled": true, "thickest_mixed_layer_angstrom": 0.0, "contact_atoms": 49, "contact_atoms_over_3.6_angstrom_from_the_semiconductors": 36, "structure_from_the_learned_potential": {"lattice_angstrom": [[6.212, 5.38, 0.0], [-7.765, 2.69, 0.0], [-2.153, -1.268, 38.22]], "species": ["Ga", "Ga", "Ga", "Ga", "Ga", "Ga", "Ga", "Ga", "Au", "Au", "Au", "Au", "Au", "Au", "Al", "Al", "Al", "Al", "Al", "Al", "Al", "N", "N", "N", "N", "N", "N", "N", "Al", "Al", "Al", "Al", "Al", "Al", "Al", "N", "N", "N", "N", "N", "N", "N", "Al", "Al", "Al", "Al", "Al", "Al", "Al", "N", "N", "N", "N", "N", "N", "N", "Al", "Al", "Al", "Al", "Al", "Al", "Al", "N", "N", "N", "N", "N", "N", "N", "Al", "Al", "Al", "Al", "Al", "Al", "Al", "N", "N", "N", "N", "N", "N", "N", "Al", "Al", "Al", "Al", "Al", "Al", "Al", "N", "N", "N", "N", "N", "N", "N", "Al", "Al", "Al", "Al", "Al", "Al", "Al", "N", "N", "N", "N", "N", "N", "N", "Al", "Al", "Al", "Al", "Al", "Al", "Al", "N", "N", "N", "N", "N", "N", "N", "Al", "Al", "Al", "Al", "Al", "Al", "Al", "N", "N", "N", "N", "N", "N", "N", "Ga", "Ga", "Ga", "Ga", "Ga", "Ga", "Ga", "Au", "Au", "Au", "Au", "Ga", "Ga", "Ga", "Ga", "Ga", "Ga", "Ga", "Ga", "Au", "Au", "Au", "Au", "Ga", "Ga", "Ga", "Ga", "Ga", "Ga", "Ga", "Ga", "Au", "Au", "Au", "Au"], "cartesian_positions_angstrom": [[-3.143, 2.727, -15.565], [-0.09, 5.449, -15.654], [3.878, 4.098, -15.498], [0.737, 1.439, -15.471], [-1.63, 7.127, -14.028], [-0.912, 3.299, -14.054], [2.308, 5.766, -13.785], [-4.293, 4.605, -13.834], [-0.1, 5.425, -12.906], [-3.038, 2.63, -12.742], [-5.816, 2.805, -12.601], [1.388, 3.029, -12.696], [-0.697, 1.134, -12.513], [3.984, 4.131, -12.576], [-1.58, 2.652, -10.296], [0.009, 5.38, -10.313], [6.215, 5.409, -10.234], [-3.129, 5.457, -10.265], [-4.632, 2.676, -10.288], [3.159, 5.316, -10.25], [1.538, 2.687, -10.156], [-3.101, 3.636, -9.726], [1.597, 6.248, -9.73], [-0.043, 3.582, -9.694], [-1.542, 6.295, -9.707], [-6.191, 3.575, -9.644], [-1.565, 0.892, -9.611], [3.081, 3.566, -9.577], [-3.104, 3.599, -7.763], [1.565, 6.267, -7.772], [-0.017, 3.589, -7.749], [-1.548, 6.28, -7.757], [-6.206, 3.577, -7.718], [-1.558, 0.899, -7.706], [3.102, 3.584, -7.683], [-4.645, 2.682, -7.2], [0.006, 5.384, -7.202], [-1.563, 2.699, -7.181], [-3.094, 5.38, -7.178], [1.535, 2.685, -7.174], [-1.551, 8.064, -7.175], [3.101, 5.381, -7.161], [-4.653, 2.687, -5.271], [-3.1, 5.376, -5.259], [-1.555, 2.695, -5.262], [0.004, 5.382, -5.274], [0.001, -0.004, -5.258], [1.546, 2.688, -5.256], [3.103, 5.383, -5.252], [-6.209, 3.582, -4.695], [3.105, 3.583, -4.695], [-3.108, 3.585, -4.689], [-1.549, 6.273, -4.691], [-1.552, 0.899, -4.692], [-0.003, 3.591, -4.692], [1.55, 6.278, -4.69], [-6.212, 3.586, -2.781], [3.106, 3.586, -2.781], [-3.106, 3.586, -2.781], [-1.553, 6.276, -2.781], [-1.553, 0.897, -2.781], [0.0, 3.586, -2.781], [1.553, 6.276, -2.781], [-4.659, 2.69, -2.193], [-3.106, 5.38, -2.193], [-1.553, 2.69, -2.193], [0.0, 5.38, -2.193], [0.0, 0.0, -2.193], [1.553, 2.69, -2.193], [3.106, 5.38, -2.193], [-4.659, 2.69, -0.294], [-3.106, 5.38, -0.294], [-1.553, 2.69, -0.294], [0.0, 5.38, -0.294], [0.0, 0.0, -0.294], [1.553, 2.69, -0.294], [3.106, 5.38, -0.294], [-6.212, 3.586, 0.294], [3.106, 3.586, 0.294], [-3.106, 3.586, 0.294], [-1.553, 6.276, 0.294], [-1.553, 0.897, 0.294], [0.0, 3.586, 0.294], [1.553, 6.276, 0.294], [-6.212, 3.586, 2.193], [3.106, 3.586, 2.193], [-3.106, 3.586, 2.193], [-1.553, 6.276, 2.193], [-1.553, 0.897, 2.193], [0.0, 3.586, 2.193], [1.553, 6.276, 2.193], [-4.659, 2.69, 2.781], [-3.106, 5.38, 2.781], [-1.553, 2.69, 2.781], [0.0, 5.38, 2.781], [0.0, 0.0, 2.781], [1.553, 2.69, 2.781], [3.106, 5.38, 2.781], [-4.657, 2.69, 4.671], [-3.107, 5.378, 4.672], [-1.552, 2.69, 4.676], [0.002, 5.38, 4.675], [0.001, -0.001, 4.674], [1.554, 2.688, 4.675], [3.107, 5.38, 4.679], [-6.209, 3.582, 5.279], [3.107, 3.582, 5.278], [-3.108, 3.586, 5.285], [-1.556, 6.273, 5.275], [-1.55, 0.897, 5.276], [0.001, 3.585, 5.278], [1.552, 6.282, 5.28], [-1.552, 0.897, 7.164], [-1.556, 6.271, 7.16], [3.106, 3.578, 7.166], [-0.001, 3.585, 7.166], [-6.204, 3.578, 7.166], [1.55, 6.291, 7.17], [-3.108, 3.589, 7.177], [3.099, 5.376, 7.746], [-0.001, 5.383, 7.769], [-1.556, 2.691, 7.777], [-1.548, 8.062, 7.769], [1.551, 2.677, 7.768], [-3.101, 5.38, 7.8], [-4.654, 2.702, 7.825], [3.093, 5.38, 9.613], [0.007, 5.38, 9.646], [6.209, 5.365, 9.645], [-1.546, 2.686, 9.66], [1.548, 2.668, 9.648], [-3.099, 5.381, 9.692], [-4.649, 2.713, 9.736], [-1.574, 0.879, 10.199], [0.02, 3.578, 10.233], [3.089, 3.576, 10.224], [1.556, 6.289, 10.241], [-1.537, 6.273, 10.298], [-6.234, 3.581, 10.316], [-3.076, 3.602, 10.342], [2.871, 3.835, 12.14], [1.589, 6.035, 12.184], [-0.019, 3.751, 12.22], [-1.479, 0.688, 12.167], [-6.68, 3.555, 12.245], [-2.668, 3.696, 12.286], [-1.416, 6.21, 12.273], [0.291, 7.225, 14.054], [-3.374, 5.618, 13.885], [1.433, 2.594, 14.094], [-2.986, 1.779, 13.899], [-0.864, 2.259, 15.276], [-4.416, 3.645, 15.21], [3.125, 4.932, 15.207], [-1.725, 6.676, 15.485], [0.844, 6.812, 16.681], [4.878, 5.583, 17.158], [-2.18, 4.244, 16.739], [1.625, 2.84, 16.7], [-1.369, 6.37, 18.086], [2.413, 5.07, 17.781], [-4.573, 3.726, 17.82], [-0.621, 2.491, 17.971], [-3.01, 1.951, 18.877], [-6.843, 3.304, 18.99], [0.193, 4.631, 19.062], [-3.79, 5.964, 18.896], [-1.388, 6.416, 20.689], [2.437, 5.08, 20.498], [-4.548, 3.751, 20.522], [-0.637, 2.38, 20.62], [-3.781, 6.02, 21.543], [0.157, 4.588, 21.733], [-6.837, 3.296, 21.69], [-3.006, 1.92, 21.518]]}, "structure_relaxed_in_r2scan": {"lattice_angstrom": [[6.212, 5.38, 0.0], [-7.765, 2.69, 0.0], [-2.146, -1.294, 38.267]], "species": ["Ga", "Ga", "Ga", "Ga", "Ga", "Ga", "Ga", "Ga", "Au", "Au", "Au", "Au", "Au", "Au", "Al", "Al", "Al", "Al", "Al", "Al", "Al", "N", "N", "N", "N", "N", "N", "N", "Al", "Al", "Al", "Al", "Al", "Al", "Al", "N", "N", "N", "N", "N", "N", "N", "Al", "Al", "Al", "Al", "Al", "Al", "Al", "N", "N", "N", "N", "N", "N", "N", "Al", "Al", "Al", "Al", "Al", "Al", "Al", "N", "N", "N", "N", "N", "N", "N", "Al", "Al", "Al", "Al", "Al", "Al", "Al", "N", "N", "N", "N", "N", "N", "N", "Al", "Al", "Al", "Al", "Al", "Al", "Al", "N", "N", "N", "N", "N", "N", "N", "Al", "Al", "Al", "Al", "Al", "Al", "Al", "N", "N", "N", "N", "N", "N", "N", "Al", "Al", "Al", "Al", "Al", "Al", "Al", "N", "N", "N", "N", "N", "N", "N", "Al", "Al", "Al", "Al", "Al", "Al", "Al", "N", "N", "N", "N", "N", "N", "N", "Ga", "Ga", "Ga", "Ga", "Ga", "Ga", "Ga", "Au", "Au", "Au", "Au", "Ga", "Ga", "Ga", "Ga", "Ga", "Ga", "Ga", "Ga", "Au", "Au", "Au", "Au", "Ga", "Ga", "Ga", "Ga", "Ga", "Ga", "Ga", "Ga", "Au", "Au", "Au", "Au"], "cartesian_positions_angstrom": [[-3.112, 2.797, -15.567], [-0.061, 5.441, -15.675], [3.93, 4.085, -15.453], [0.702, 1.437, -15.444], [-1.529, 7.189, -14.102], [-0.81, 3.281, -14.169], [2.344, 5.721, -13.803], [-4.098, 4.641, -13.723], [-0.102, 5.416, -12.918], [-2.861, 2.5, -12.764], [-5.623, 2.775, -12.667], [1.56, 3.16, -12.688], [-0.404, 1.22, -12.522], [4.16, 4.254, -12.509], [-1.571, 2.634, -10.317], [0.005, 5.378, -10.351], [6.195, 5.422, -10.266], [-3.131, 5.48, -10.277], [-4.633, 2.674, -10.298], [3.164, 5.318, -10.255], [1.52, 2.676, -10.196], [-3.098, 3.644, -9.741], [1.592, 6.247, -9.728], [-0.047, 3.584, -9.686], [-1.536, 6.305, -9.7], [-6.194, 3.569, -9.643], [-1.574, 0.891, -9.587], [3.061, 3.561, -9.582], [-3.104, 3.601, -7.796], [1.562, 6.265, -7.796], [-0.022, 3.59, -7.773], [-1.549, 6.282, -7.781], [-6.211, 3.576, -7.746], [-1.563, 0.897, -7.716], [3.091, 3.58, -7.707], [-4.645, 2.683, -7.196], [0.003, 5.385, -7.191], [-1.568, 2.702, -7.17], [-3.099, 5.381, -7.175], [1.527, 2.682, -7.163], [-1.553, 8.064, -7.163], [3.094, 5.376, -7.149], [-4.654, 2.687, -5.282], [-3.103, 5.377, -5.271], [-1.56, 2.697, -5.27], [0.0, 5.382, -5.281], [-0.0, -0.005, -5.265], [1.541, 2.686, -5.264], [3.098, 5.381, -5.258], [-6.21, 3.582, -4.685], [3.103, 3.582, -4.685], [-3.111, 3.587, -4.68], [-1.553, 6.273, -4.681], [-1.554, 0.899, -4.683], [-0.005, 3.591, -4.682], [1.548, 6.279, -4.68], [-6.212, 3.586, -2.781], [3.106, 3.586, -2.781], [-3.106, 3.586, -2.781], [-1.553, 6.276, -2.781], [-1.553, 0.897, -2.781], [0.0, 3.586, -2.781], [1.553, 6.276, -2.781], [-4.659, 2.69, -2.193], [-3.106, 5.38, -2.193], [-1.553, 2.69, -2.193], [0.0, 5.38, -2.193], [0.0, 0.0, -2.193], [1.553, 2.69, -2.193], [3.106, 5.38, -2.193], [-4.659, 2.69, -0.294], [-3.106, 5.38, -0.294], [-1.553, 2.69, -0.294], [0.0, 5.38, -0.294], [0.0, 0.0, -0.294], [1.553, 2.69, -0.294], [3.106, 5.38, -0.294], [-6.212, 3.586, 0.294], [3.106, 3.586, 0.294], [-3.106, 3.586, 0.294], [-1.553, 6.276, 0.294], [-1.553, 0.897, 0.294], [0.0, 3.586, 0.294], [1.553, 6.276, 0.294], [-6.212, 3.586, 2.193], [3.106, 3.586, 2.193], [-3.106, 3.586, 2.193], [-1.553, 6.276, 2.193], [-1.553, 0.897, 2.193], [0.0, 3.586, 2.193], [1.553, 6.276, 2.193], [-4.659, 2.69, 2.781], [-3.106, 5.38, 2.781], [-1.553, 2.69, 2.781], [0.0, 5.38, 2.781], [0.0, 0.0, 2.781], [1.553, 2.69, 2.781], [3.106, 5.38, 2.781], [-4.658, 2.692, 4.678], [-3.108, 5.379, 4.678], [-1.554, 2.692, 4.684], [-0.0, 5.382, 4.683], [-0.001, -0.0, 4.681], [1.553, 2.688, 4.683], [3.105, 5.381, 4.686], [-6.21, 3.582, 5.27], [3.107, 3.584, 5.268], [-3.109, 3.589, 5.277], [-1.558, 6.275, 5.267], [-1.551, 0.899, 5.269], [0.0, 3.588, 5.268], [1.551, 6.285, 5.271], [-1.554, 0.899, 7.172], [-1.559, 6.273, 7.165], [3.106, 3.579, 7.168], [-0.0, 3.586, 7.17], [-6.205, 3.578, 7.17], [1.549, 6.296, 7.173], [-3.11, 3.594, 7.182], [3.095, 5.377, 7.725], [-0.002, 5.387, 7.742], [-1.558, 2.695, 7.755], [-1.55, 8.064, 7.752], [1.553, 2.678, 7.742], [-3.104, 5.384, 7.787], [-4.654, 2.706, 7.805], [3.085, 5.386, 9.61], [0.002, 5.382, 9.634], [6.206, 5.368, 9.647], [-1.549, 2.69, 9.659], [1.546, 2.671, 9.638], [-3.101, 5.386, 9.706], [-4.648, 2.719, 9.742], [-1.582, 0.883, 10.162], [0.022, 3.583, 10.18], [3.082, 3.586, 10.203], [1.548, 6.293, 10.212], [-1.535, 6.277, 10.27], [-6.236, 3.587, 10.283], [-3.073, 3.606, 10.323], [2.818, 3.822, 12.138], [1.561, 6.014, 12.171], [0.015, 3.752, 12.206], [-1.472, 0.657, 12.15], [-6.726, 3.564, 12.223], [-2.617, 3.675, 12.288], [-1.35, 6.141, 12.281], [0.296, 7.269, 14.015], [-3.341, 5.661, 13.814], [1.452, 2.543, 14.086], [-3.006, 1.746, 13.845], [-0.856, 2.184, 15.2], [-4.356, 3.661, 15.172], [3.08, 4.883, 15.133], [-1.697, 6.668, 15.469], [0.818, 6.812, 16.651], [4.88, 5.572, 17.085], [-2.165, 4.262, 16.717], [1.593, 2.852, 16.661], [-1.366, 6.382, 18.135], [2.419, 5.069, 17.712], [-4.584, 3.729, 17.788], [-0.627, 2.493, 17.978], [-3.0, 1.927, 18.829], [-6.831, 3.326, 19.014], [0.254, 4.638, 19.06], [-3.8, 5.982, 18.878], [-1.369, 6.397, 20.71], [2.448, 5.049, 20.498], [-4.608, 3.739, 20.507], [-0.618, 2.397, 20.616], [-3.762, 5.968, 21.52], [0.214, 4.59, 21.785], [-6.891, 3.292, 21.778], [-2.998, 1.921, 21.433]]}}], "notes_on_the_results": {"notes": ["the search could add or remove atoms at the chemical potentials given, as if from a reservoir, and the interface energy includes what that gained; had the two crystals been their only source, with pure elements left over, the same cells would give 1.78 J/m², or less if those elements reacted in turn"]}, "run_times": ["structure search with the learned potential PET-MAD (175 atoms): 811 s on 16 vCPUs (AMD EPYC).", "r²SCAN relaxation in our DFT code (175 atoms): 237 s on 16 vCPUs (AMD EPYC).", "r²SCAN single point in our DFT code (175 atoms): 677 s on 16 vCPUs (AMD EPYC)."]}